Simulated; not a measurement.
{"material": "Fm-3m Fe₃Al(111) on Fm-3m AcH₂(111)", "family": "joints between two conductors", "design": {"substrate": "AcH2", "film": "Fe3Al", "fit": 1}, "method": "One abrupt interface between two stoichiometric slabs in vacuum, at 0 K, with the film strained to the substrate. Indices are on the axes of each space group's standard setting. Each crystal was relaxed beforehand in r²SCAN+rVV10 in VASP. The learned potential PET-MAD ranked its faces and endings, and with D3 chose the arrangement, and but for magnetic metals and some other magnets set the film's thinning and inner displacements and each slab's far face, which DFT holds as they are. r²SCAN+rVV10 in our DFT code (PAW, 480 eV, dipole correction) relaxed up to 6 Å on each side of the interface, and the same atoms of each slab alone, for up to three pairs of endings. The values are those of the pair with the highest work of separation less the cost of its two cuts, which is the potential's less what the bare slabs gain in DFT.", "check_against_measurements": {"summary": "The works were compared with published values for 30 pairs. The 6 pairs of solid elements, whose values rest on estimated surface energies, were 0.27 J/m² off (root mean square), but the 24 of a metal on a carbide, nitride or boride, mostly measured as liquid drops and then raised by 28% (the median by which the solid metals' calculated surface energies exceed their liquids' measured surface tensions), were 1.3 J/m² too high on average, and their differences hardly beat predicting none (1.15 against 1.26 J/m²). The work functions of 41 faces, nearly all of elements, were 0.31 eV off, and 0.11 eV too low on average. Works between other compounds, and the distance, are unchecked. About a fifth of the library was added after this comparison: most of its magnets, ordered alloys and semimetals, every crystal of over 24 atoms, and those with Pr, Nd or a noble gas.", "properties": {"work of separation": {"bar": "missed, with an error in a change of 1.18 J/m², against a bar of 0.45 and 1.44 for predicting no change", "least_change_taken_as_resolved": "1.45 J/m²"}, "contact potential": {"bar": "missed, with an error in a change of 0.41 eV, against a bar of 0.30 and 0.82 for predicting no change", "least_change_taken_as_resolved": "0.45 eV"}}}, "warnings": ["r²SCAN often makes a magnetic metal's moments too large, as it may Fe₃Al's.", "Nothing tests how far the two crystals would react in time, or whether this interface could be grown. Other faces, endings or oxygen contents can give very different values."], "substrate": {"formula": "AcH2", "space_group": "Fm-3m", "lattice_lengths_A": [5.901, 5.901, 5.901], "face": "(111)", "cells_in_the_ending": 1, "outer_planes_before_relaxing": "H, Ac at 0.9 Å, H at 1.7 Å", "on_the_relaxed_bare_face": "each element's outermost atom lies at a depth of 0.0 Å for H and 1.0 Å for Ac", "bare_work_function_eV": 2.32}, "film": {"formula": "Fe3Al", "space_group": "Fm-3m", "lattice_lengths_A": [5.755, 5.755, 5.755], "face": "(111)", "cells_in_the_ending": 1, "outer_planes_before_relaxing": "Fe, Fe at 0.8 Å, Fe at 1.7 Å, Al at 2.5 Å", "on_the_relaxed_bare_face": "each element's outermost atom lies at a depth of 0.0 Å for Fe and 2.4 Å for Al", "note": "The lattice lengths are the unstrained crystal's, and the bare levels the strained film's.", "bare_work_function_eV": 3.82}, "fit": "1 cell of Fe₃Al(111) on 1 of AcH₂(111), with [01-1] along [10-1], in 15.1 Å² and 28 atoms; the film is strained by +2.5% and +2.5% in the plane and −2.8% along its normal", "values": {"work_of_separation_J_per_m2": 2.64, "shortest_distance_across_A": 1.72, "contact_potential_eV": 1.5}, "standard_errors": {}, "definitions": {"work_of_separation_J_per_m2": "The energy to part the interface into two relaxed slabs, with the film still strained.", "shortest_distance_across_A": "The shortest distance between an atom of the substrate and one of the film.", "contact_potential_eV": "The film's work function less the substrate's, on the bare faces that join."}, "search": ["the learned potential PET-MAD, with D3's dispersion, relaxed 48 placings of 3 pairs of endings, and has a work of separation of 3.46 J/m² for this one", "AcH₂ ends, before relaxing and in one cell of its face, in H, Ac at 0.9 Å, H at 1.7 Å", "Fe₃Al ends, before relaxing and in one cell of its face, in Fe, Fe at 0.8 Å, Fe at 1.7 Å, Al at 2.5 Å", "the potential has no spin, and was given Cr in place of Fe", "in the search, magnetic Fe₃Al kept its bulk's structure throughout"], "other_endings": ["in the same DFT with Fe₃Al ending in Fe, Fe at 0.8 Å, Al at 1.7 Å, Fe at 2.5 Å, which ranks 0.11 J/m² behind: contact potential +1.59 eV and work of separation 2.75 J/m², with a bare work function of 3.91 eV for Fe₃Al and Fe–H nearest across (its joined cell's furthest atom, of H, moved 0.29 Å)", "in the same DFT with Fe₃Al ending in Al, Fe at 0.8 Å, Fe at 1.7 Å, Fe at 2.5 Å, which ranks 0.39 J/m² behind: contact potential +2.13 eV and work of separation 2.49 J/m², with a bare work function of 4.46 eV for Fe₃Al and Al–H nearest across (its joined cell's furthest atom, of H, moved 0.36 Å)"], "bonding": "shortest distance across 1.72 Å (Fe–H, the film's atom first); contacts within 1.17 times their covalent radii and 0.7 Å of both atoms' shortest: Fe–H 6.6 per nm² at 1.72 Å, Fe–Ac 26.5 per nm² at 3.51–3.81 Å", "magnetism": ["bulk Fe₃Al is ferromagnetic, with 2.6 µB on Fe and 7.3 µB for each formula unit, which came lowest from 10 collinear starts in VASP's r²SCAN before it was relaxed, by 131 meV for each magnetic atom; longer and non-collinear orders weren't tried, and the real crystal's may differ", "in our DFT code's spheres, which differ from VASP's, its magnetic atoms nearest the interface have 2.5 to 2.7 µB on Fe, against 2.8 to 3.2 µB on Fe at the bare face; inside the slab they have 2.6 µB on Fe", "with spins started as in the bulk, the joined cell has 30.9 µB, and its parts 31.1"], "moments_of_the_structures_atoms_bohr_magnetons": [-0.0, -0.0, -0.0, 0.0, 0.0, 0.0, 0.0, 0.01, 0.0, 0.01, -0.0, 0.01, -0.13, 2.71, 2.77, 2.7, -0.1, 2.6, 2.69, 2.64, -0.1, 2.69, 2.68, 2.58, -0.09, 2.9, 2.74, 2.51], "structure": {"cell_A": [[4.173, 0.0, 0.0], [-2.086, 3.614, 0.0], [0.0, 0.0, 38.4]], "symbols": "H Ac H H Ac H H Ac H H Ac H Al Fe Fe Fe Al Fe Fe Fe Al Fe Fe Fe Al Fe Fe Fe", "substrate_atoms": 12, "positions_from_the_learned_potential_A": [[-0.01, 2.42, 6.63], [4.17, 0.0, 7.39], [2.07, 1.21, 8.2], [0.0, 0.01, 9.87], [2.09, 1.21, 10.75], [0.0, 2.41, 11.55], [2.09, 1.2, 13.26], [-0.0, 2.41, 14.05], [2.08, 3.61, 14.92], [0.0, 2.4, 16.55], [2.08, 3.6, 17.6], [2.08, 1.19, 17.97], [2.08, 1.2, 31.77], [2.08, 3.61, 30.96], [-0.0, 2.4, 30.15], [2.08, 1.2, 29.35], [2.08, 3.61, 28.54], [-0.0, 2.4, 27.73], [2.08, 1.2, 26.93], [2.08, 3.61, 26.12], [-0.0, 2.4, 25.31], [2.08, 1.2, 24.5], [2.08, 3.61, 23.7], [-0.0, 2.4, 22.89], [2.08, 1.2, 22.08], [2.08, 3.61, 21.27], [-0.0, 2.4, 20.47], [2.08, 1.2, 19.66]], "relaxed_positions_A": [[-0.01, 2.42, 6.63], [4.17, 0.0, 7.39], [2.07, 1.21, 8.2], [0.0, 0.01, 9.87], [2.09, 1.21, 10.75], [0.0, 2.41, 11.55], [2.09, 1.2, 13.26], [-0.0, 2.41, 14.09], [2.09, 3.61, 14.95], [0.0, 2.4, 16.62], [2.09, 3.61, 17.54], [2.09, 1.2, 18.01], [2.08, 1.2, 31.83], [2.08, 3.61, 31.02], [-0.01, 2.4, 30.21], [2.08, 1.2, 29.41], [2.08, 3.61, 28.6], [-0.01, 2.4, 27.79], [2.08, 1.2, 26.98], [2.08, 3.61, 26.18], [-0.01, 2.4, 25.37], [2.08, 1.2, 24.56], [2.08, 3.6, 23.71], [-0.0, 2.4, 22.91], [2.09, 1.2, 22.14], [2.08, 3.61, 21.05], [0.0, 2.4, 20.49], [2.09, 1.19, 19.73]], "largest_force_eV_per_A": 0.059}, "run_times": ["structure search with the learned potential PET-MAD and D3 (28 atoms): 78 s on 16 vCPUs (AMD EPYC).", "r²SCAN+rVV10 relaxation of a slab in our DFT code, 5 runs (12 to 28 atoms): 42 to 3,629 s each on 16 vCPUs (AMD EPYC, Intel Xeon).", "r²SCAN+rVV10 single point of a slab in our DFT code, 4 runs (12 to 28 atoms): 12 to 1,180 s each on 16 vCPUs (AMD EPYC, Intel Xeon).", "r²SCAN+rVV10 relaxation of a slab in our DFT code, 3 runs (16 atoms): 74 to 215 s each on 16 vCPUs (AMD EPYC, Intel Xeon).", "r²SCAN+rVV10 single point of a slab in our DFT code, 3 runs (16 atoms): 52 to 80 s each on 16 vCPUs (Intel Xeon)."]}